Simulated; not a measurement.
{"series": "Zn in the voids of amorphous compounds that are half Ta", "what_changes": "the other half", "about": "These values are gathered from the members' own records, and the series may have further members that aren't given here. A pair of members is compared in the methods that have both. The methods disagree on it if two put it in opposite orders, each by more than any stated margin, and it's otherwise too close to tell if one is within that margin. Signs are counted likewise. A percentage is null where the mean size is within the margin. Agreement between methods doesn't show that they're right.", "quantities": [{"quantity": "the mean solution energy of an extra atom that was put into a void, against its element, in eV", "methods_and_checks": ["Plane-wave PAW DFT, on paths that a learned potential proposed, in cells of 100 to 120 atoms that learned potentials quenched. The other methods are single points on them, and PBEsol's and RPBE's are scaled to their own volumes. This missed its check. It rests on three loose measurements of Cu's activation energy, with a mark of 25% on average. The last probably includes the energy of solution, and our mean top over the element is 58% under it. We found no value that we could use for amorphous Ta–N, Ta–Si–N, Ti–Si–N, W–N or a carbide. In 32 scored cases in metallic glasses the same barrier was on average 53% off, and too low in all. So these single hops' barriers and rates shouldn't be taken for those of long-range diffusion. No solution energy was checked. Sites differ, so in nitrides and carbides a case's mean solution energy has a standard error of about 0.24 eV (34% of its typical size), and its mean barrier one of 0.23 eV (18%). In other hosts those are 0.16 eV (26%) and 0.18 eV (16%)."], "members": [{"member": "amorphous TaC", "note": "Its record has doubts on 4 of 6 places.", "r²SCAN": 0.29, "PBEsol": -0.06, "RPBE": 0.38}, {"member": "amorphous Ta₅₀C₂₅N₂₅", "PBEsol": 0.67, "RPBE": 1.01}, {"member": "amorphous TaN", "note": "Its record has doubts on 3 of 6 places.", "PBEsol": 0.86, "RPBE": 1.25}, {"member": "amorphous Ta₅₀N₃₂O₁₈", "note": "In 1 of 6 places it took a host atom's site. Its record has doubts on 2 of 6 places.", "r²SCAN": 0.61, "PBEsol": 0.63, "RPBE": 1.03}]}, {"quantity": "the mean barrier of the lowest single hop that was found from where it came to rest, in eV", "methods_and_checks": ["Plane-wave PAW DFT, on paths that a learned potential proposed, in cells of 100 to 120 atoms that learned potentials quenched. The other methods are single points on them, and PBEsol's and RPBE's are scaled to their own volumes. This missed its check. It rests on three loose measurements of Cu's activation energy, with a mark of 25% on average. The last probably includes the energy of solution, and our mean top over the element is 58% under it. We found no value that we could use for amorphous Ta–N, Ta–Si–N, Ti–Si–N, W–N or a carbide. In 32 scored cases in metallic glasses the same barrier was on average 53% off, and too low in all. So these single hops' barriers and rates shouldn't be taken for those of long-range diffusion. No solution energy was checked. Sites differ, so in nitrides and carbides a case's mean solution energy has a standard error of about 0.24 eV (34% of its typical size), and its mean barrier one of 0.23 eV (18%). In other hosts those are 0.16 eV (26%) and 0.18 eV (16%)."], "members": [{"member": "amorphous TaC", "note": "Its record has doubts on 4 of 6 places.", "r²SCAN": 1.56, "PBEsol": 1.62, "RPBE": 1.49}, {"member": "amorphous Ta₅₀C₂₅N₂₅", "r²SCAN": 1.57, "PBEsol": 1.55, "RPBE": 1.41}, {"member": "amorphous TaN", "note": "Its record has doubts on 3 of 6 places.", "r²SCAN": 1.89, "PBEsol": 1.8, "RPBE": 1.72}, {"member": "amorphous Ta₅₀N₃₂O₁₈", "note": "In 1 of 6 places it took a host atom's site. Its record has doubts on 2 of 6 places.", "r²SCAN": 1.16, "PBEsol": 1.09, "RPBE": 0.94}], "agreement": {"margin": 0.05, "all methods": {"on_each_member's_sign": {"agree": 4, "disagree": 0}, "on_each_pair's_order": {"agree": 5, "disagree": 0, "too_close_to_tell": 1}}, "PBEsol against r²SCAN": {"on_each_member's_sign": {"agree": 4, "disagree": 0}, "on_each_pair's_order": {"agree": 5, "disagree": 0, "too_close_to_tell": 1}, "mean_difference": -0.03, "mean_absolute_difference_as_percent_of_the_mean_size": 3.9, "mean_absolute_difference_in_changes_between_members_as_percent_of_their_mean_size": 22.7}, "RPBE against r²SCAN": {"on_each_member's_sign": {"agree": 4, "disagree": 0}, "on_each_pair's_order": {"agree": 5, "disagree": 0, "too_close_to_tell": 1}, "mean_difference": -0.155, "mean_absolute_difference_as_percent_of_the_mean_size": 10.0, "mean_absolute_difference_in_changes_between_members_as_percent_of_their_mean_size": 20.9}}}, {"quantity": "the mean energy at that hop's top, against the guest's element, in eV", "methods_and_checks": ["Plane-wave PAW DFT, on paths that a learned potential proposed, in cells of 100 to 120 atoms that learned potentials quenched. The other methods are single points on them, and PBEsol's and RPBE's are scaled to their own volumes. This missed its check. It rests on three loose measurements of Cu's activation energy, with a mark of 25% on average. The last probably includes the energy of solution, and our mean top over the element is 58% under it. We found no value that we could use for amorphous Ta–N, Ta–Si–N, Ti–Si–N, W–N or a carbide. In 32 scored cases in metallic glasses the same barrier was on average 53% off, and too low in all. So these single hops' barriers and rates shouldn't be taken for those of long-range diffusion. No solution energy was checked. Sites differ, so in nitrides and carbides a case's mean solution energy has a standard error of about 0.24 eV (34% of its typical size), and its mean barrier one of 0.23 eV (18%). In other hosts those are 0.16 eV (26%) and 0.18 eV (16%)."], "members": [{"member": "amorphous TaC", "note": "Its record has doubts on 4 of 6 places.", "r²SCAN": 1.85, "PBEsol": 1.55, "RPBE": 1.88}, {"member": "amorphous Ta₅₀C₂₅N₂₅", "r²SCAN": 2.48, "PBEsol": 2.21, "RPBE": 2.42}, {"member": "amorphous TaN", "note": "Its record has doubts on 3 of 6 places.", "r²SCAN": 3.01, "PBEsol": 2.66, "RPBE": 2.97}, {"member": "amorphous Ta₅₀N₃₂O₁₈", "note": "In 1 of 6 places it took a host atom's site. Its record has doubts on 2 of 6 places.", "r²SCAN": 1.77, "PBEsol": 1.71, "RPBE": 1.98}], "agreement": {"margin": 0.05, "all methods": {"on_each_member's_sign": {"agree": 4, "disagree": 0}, "on_each_pair's_order": {"agree": 5, "disagree": 1}}, "PBEsol against r²SCAN": {"on_each_member's_sign": {"agree": 4, "disagree": 0}, "on_each_pair's_order": {"agree": 5, "disagree": 1}, "mean_difference": -0.245, "mean_absolute_difference_as_percent_of_the_mean_size": 10.8, "mean_absolute_difference_in_changes_between_members_as_percent_of_their_mean_size": 20.7}, "RPBE against r²SCAN": {"on_each_member's_sign": {"agree": 4, "disagree": 0}, "on_each_pair's_order": {"agree": 5, "disagree": 1}, "mean_difference": 0.035, "mean_absolute_difference_as_percent_of_the_mean_size": 3.7, "mean_absolute_difference_in_changes_between_members_as_percent_of_their_mean_size": 20.2}}}]}